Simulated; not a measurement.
{"formula": "Mg2VO4", "space_group": "I4_1/amd", "property": "Bader charges", "method": {"name": "r²SCAN+U (U = 1 eV on V), with Bader's analysis of the density", "program": "our DFT code", "known_error": "In our tests on over 100 crystals, our DFT code's and VASP's mean charges of an element differed by 0.01 e in the median, and by about 0.3 e at most, in perchlorates, where our DFT code's match a calculation with all the electrons."}, "notes": ["A Bader charge is not an oxidation state: in a salt it's usually smaller, and in an alloy it also counts how the atoms share the space.", "Our own script averages the atoms' charges, and gives any maximum of the density on a bond between two like atoms of a non-metal or metalloid to those atoms.", "The remaining notes are on the crystal's structure and ground state.", "A real form can lie above another if it is made at high pressure or temperature. DFT can also misrank two forms, as r²SCAN puts rutile above anatase, and hcp Co above bcc.", "r²SCAN+U can choose the wrong magnetic order, or give one to a crystal that really has none.", "A U can give moments to a compound with one d electron that really has none, as it does the metal SrVO₃, and VO₂, whose ions really pair."], "caution": "The crystal's structure or ground state is in some doubt; see the notes after the results.", "structure": {"origin_choice": 2, "cell": {"a": 5.84, "c": 8.467}, "sites": [["Mg", "8c", 0, 0, 0], ["V", "4b", 0, 0.25, 0.375], ["O", "16h", 0, 0.0018, 0.2454]], "relaxed_in": "r²SCAN+U (U = 1 eV on V)", "starting_structure": "a calculated one from the Materials Project"}, "values": {"mean_charges_e": {"Mg": 1.75, "V": 2.15, "O": -1.41}, "mean_basin_volumes_Å3": {"Mg": 4.5, "V": 8.2, "O": 13.8}}, "ground_state": {"method": "r²SCAN+U", "program": "our DFT code", "energy_above_hull_meV_per_atom": 43, "magnetic_order": "ferromagnetic", "kind_of_order_is_decided_in_this_method": false}, "notes_on_the_results": {"notes": ["The remaining notes are on the crystal's structure and ground state.", "Another structure of this formula, one built by analogy in space group Imma, lies 29 meV per atom below the crystal.", "The magnetic order is undecided, since the lowest states are too close to rank with confidence.", "The gap depends on the order: in r²SCAN+U and on the same k-points, another state, with opposed spins and no net moment, has a gap that is 0.11 eV wider."]}, "run_times": {"this_property": ["Our DFT code, r²SCAN+U single point with Bader charges (14 atoms, 7×7×7 k-mesh, spin-polarised): 20 s on 4 vCPUs (AMD EPYC)."]}}